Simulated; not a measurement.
{"formula": "K3Sr2TaO6", "space_group": "C2/m", "property": "effective masses", "method": {"name": "r²SCAN without spin–orbit coupling or phonons, as the bare bands' conductivity masses, averaged over each edge's carriers at 300 K", "program": "The DFT code and BoltzTraP2 26.3.1", "known_error": "We have no test on bands as narrow as its holes', whose masses depend strongly on the functional, and whose real carriers often hop as small polarons, while in our tests the electrons' masses of 12 semiconductors were 8% off HSE06's."}, "notes": ["A carrier's mass is the harmonic mean over directions.", "The distance to the next band is the least at one k-point, among the states within 0.1 eV of the edge.", "Coordinates of k are in the reciprocal axes of the conventional cell.", "The remaining notes are on the crystal's structure and ground state.", "In a wide-gap oxide of Ti, V, Nb, Ta, Mo or W, the gap in r²SCAN is typically 0 to 15% below the measured edge of absorption, by our tests."], "structure": {"cell": {"a": 6.094, "b": 10.555, "c": 6.437, "beta": 108.54}, "sites": [["K", "2a", 0, 0, 0], ["K", "4g", 0, 0.3364, 0], ["Sr", "4h", 0, 0.1668, 0.5], ["Ta", "2d", 0, 0.5, 0.5], ["O", "4i", 0.2868, 0, 0.6863], ["O", "8j", 0.2004, 0.3623, 0.6882]], "relaxed_in": "r²SCAN", "starting_structure": "a calculated one from the Alexandria database"}, "values": {"electron_mass_mₑ": 0.59, "electron_masses_by_direction_mₑ": {"at 13° from the normal to the ab plane": 0.47, "at 13° from a": 0.65, "along b": 0.7}, "electron_density_of_states_mass_mₑ": 0.58, "effective_density_of_conduction_states_at_300_K_per_cm3": 1.1e+19, "conduction_bottom_at": "Γ", "distance_to_the_next_conduction_band_eV": 1.0, "hole_mass_mₑ": 4.8, "hole_masses_by_direction_mₑ": {"along a": 3.2, "along b": 3.9, "normal to the ab plane": 16}, "hole_density_of_states_mass_mₑ": 16, "effective_density_of_valence_states_at_300_K_per_cm3": 1.6e+21, "valence_top_at": "near k = (0.08, 0, 0.25)", "distance_to_the_next_valence_band_eV": 0.01}, "ground_state": {"method": "r²SCAN", "program": "dft", "energy_above_hull_meV_per_atom": 0, "magnetic_order": "none"}, "run_times": {"this_property": ["r²SCAN single point with band energies, 5 runs (12 atoms, 60 k-points): from 12 s (bands at 84 k-points) to 19 s (bands at 259 k-points) on 16 vCPUs (Intel Xeon), summing to 79 s.", "r²SCAN single point with band energies (12 atoms, 60 k-points, bands at 1 k-point): 13 s on 4 vCPUs (Intel Xeon).", "BoltzTraP2, band interpolation and Boltzmann transport (12 atoms, 8 bands, 610 irreducible k-points): 8 s on 4 vCPUs (AMD EPYC).", "Together these used 22 vCPU-minutes."]}}